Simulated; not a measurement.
{"formula": "Mg3WN4", "space_group": "Pmn2_1", "property": "Bader charges", "method": {"name": "r²SCAN, with Bader's analysis of the density", "program": "our DFT code", "known_error": "In our tests on over 100 crystals, our DFT code's and VASP's mean charges of an element differed by 0.01 e in the median, and by about 0.3 e at most, in perchlorates, where our DFT code's match a calculation with all the electrons."}, "notes": ["A Bader charge is not an oxidation state: in a salt it's usually smaller, and in an alloy it also counts how the atoms share the space.", "Our own script averages the atoms' charges, and gives any maximum of the density on a bond between two like atoms of a non-metal or metalloid to those atoms.", "The values leave out spin–orbit coupling.", "The remaining notes are on the crystal's structure and ground state.", "The gap in r²SCAN is typically 20 to 30% too narrow, by our tests."], "structure": {"cell": {"a": 6.734, "b": 5.821, "c": 5.244}, "sites": [["Mg", "2a", 0, 0.1622, 0], ["Mg", "4b", 0.2477, 0.3312, 0.4994], ["W", "2a", 0, 0.8295, 0.4911], ["N", "2a", 0, 0.1361, 0.5978], ["N", "2a", 0, 0.8271, 0.1378], ["N", "4b", 0.2308, 0.6772, 0.5986]], "relaxed_in": "r²SCAN", "starting_structure": "a calculated one from the Open Quantum Materials Database"}, "values": {"mean_charges_e": {"Mg": 1.71, "W": 2.48, "N": -1.9}, "mean_basin_volumes_Å3": {"Mg": 5.3, "W": 11.8, "N": 18.8}}, "ground_state": {"method": "r²SCAN", "program": "our DFT code", "energy_above_hull_meV_per_atom": 0, "magnetic_order": "none"}, "run_times": {"this_property": ["Our DFT code, r²SCAN single point with Bader charges (16 atoms, 200 k-points): 17 s on 4 vCPUs (AMD EPYC)."]}}